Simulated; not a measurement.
{"title": "Diffusion of Mn through hexagonal MoC, as an interstitial", "series": ["Guests in hexagonal MoC, between the sites", "Mn in conducting carbides, between the sites"], "method": "Plane-wave PAW DFT in our DFT code, in a neutral periodic cell of the ideal crystal, of fixed size, at 0 K, with no zero-point energy or spin–orbit coupling. The learned potential PET-OMat-S 1.0 proposed starting structures, and gives none of the values. r²SCAN relaxed them with quicker settings: a 2×2×2 k-mesh, a smearing of 0.2 eV, coarser grids, larger cores for a host's late metals, and plane waves that fade out around 390 eV. r²SCAN's energies are single points at those structures, on a 6×6×6 mesh (interpolated from a coarser one) with that cutoff at 510 eV and a search for lower electronic and magnetic states, and are extrapolated from a smearing of 0.1 eV to none. PBEsol, RPBE and optB86b-vdW gave single points on the coarse mesh, with spin only where r²SCAN has moments and with those structures stretched to each one's own lattice, and take r²SCAN's correction for the mesh.", "search": "The potential found 11 forms and tried 63 paths between them. r²SCAN then made 17 relaxations, screened the saddles that could matter by single points, and made 17 climbing-image elastic bands, from bent starts. No saddle's vibrations were calculated. The search lets the guest push out a host atom that stays near, but adds no other defect to the ideal crystal. This is diffusion through the perfect lattice, while in a real film grain boundaries are often much faster.", "definitions": "The migration barrier is the highest saddle of the lowest path found on which the guest can travel without end, over the defect's lowest form. The highest saddle over the guest's own element is the solution energy plus the barrier. The guest comes from face-centred cubic Mn (not the measured α phase), begun antiferromagnetic, whose atoms' moments, in μB, are 3.7 in r²SCAN, 0.8 in PBEsol, 2.1 in RPBE and 1.3 in optB86b-vdW. The host's formation energy takes its carbon from diamond. A relaxation volume is by how much the defect would swell the crystal at a fixed shape (which the bulk modulus also assumes), and directions are on the conventional cell's three axes.", "known_errors": "Interstitials' barriers in compounds haven't been checked against measurements. In tests, a final mesh 1.6 times as dense moved 9 barriers by 0.01 eV on average (0.4% of their size, and 0.03 eV at most), and 21 vacancies' formation energies by 0.03 eV on average (1.4% of their size, and 0.13 eV at most). Cells of twice the size moved 14 barriers by 0.09 eV on average (3.0% of their size, and 0.39 eV at most), and 12 vacancies' formation energies by 0.07 eV on average (2.3% of their size, and 0.29 eV at most). VASP in our DFT code's place moved 7 barriers by 0.01 eV on average (0.3% of their size, and 0.02 eV at most), and 4 vacancies' formation energies by 0.01 eV on average (0.3% of their size, and 0.02 eV at most). The search can miss a lower path or form. Of 53 routes that a test searched again, twice as hard and with other potentials, 4 ended with a saddle or a resting form over 0.1 eV lower, and 2 with one that much higher, by up to 23% of the barrier. ", "host": {"name": "hexagonal MoC", "structure": "WC type", "space_group": "P-6m2 (187)", "r²SCAN lattice constants, Å": [2.912, 2.912, 2.817], "r²SCAN bulk modulus, GPa": 365, "supercell": "128 sites, at least 11.27 Å from their images", "formation energy, eV per atom": {"r²SCAN": -0.21, "PBEsol": -0.22, "RPBE": -0.18, "optB86b-vdW": -0.22}, "r²SCAN mean Bader charges, e": {"Mo": 1.34, "C": -1.34}, "r²SCAN chemical potentials, in eV from the pure elements'": {"Mo-rich": {"Mo": 0.0, "C": -0.43}, "C-rich": {"Mo": -0.43, "C": 0.0}}}, "values": {"migration barrier, eV": {"r²SCAN": 1.68, "PBEsol": 1.33, "RPBE": 1.41, "optB86b-vdW": 1.47}, "solution energy, eV": {"r²SCAN": 6.1, "PBEsol": 5.81, "RPBE": 5.73, "optB86b-vdW": 5.69}, "highest saddle over the guest's own element, eV": {"r²SCAN": 7.77, "PBEsol": 7.13, "RPBE": 7.13, "optB86b-vdW": 7.15}, "directions": "That barrier is for travel within the (0 0 1) plane or any equivalent.", "migration barrier in all three dimensions (an upper bound), eV": {"r²SCAN": 3.29, "PBEsol": 3.37, "RPBE": 3.21, "optB86b-vdW": 3.28}, "agreement": "r²SCAN, PBEsol, RPBE and optB86b-vdW put the migration barrier from 1.33 to 1.68 eV, a spread of 21% of r²SCAN's value."}, "rates": {"about": "Each is log₁₀ of a rate in s⁻¹, as ν exp(−E/kT) with that functional's energy. ν is 5.4 THz, the frequency in a sine-shaped well of the limiting hop's r²SCAN height, length and mass. That leaves out the entropy and the number of equivalent hops, which can add two or more decades, and an error of 0.1 eV is 0.75 decades at 400 °C.", "one interstitial's passages over the highest saddle": {"100 °C": {"r²SCAN": -9.9, "PBEsol": -5.2, "RPBE": -6.2, "optB86b-vdW": -7.1}, "400 °C": {"r²SCAN": 0.2, "PBEsol": 2.8, "RPBE": 2.2, "optB86b-vdW": 1.8}, "800 °C": {"r²SCAN": 4.9, "PBEsol": 6.5, "RPBE": 6.1, "optB86b-vdW": 5.8}}}, "the lowest form, in r²SCAN": {"form": "The guest lies off the sites, 1.42 Å from the nearest.", "guest's nearest atoms' distances, Å": {"C": [1.73, 1.95, 1.95]}, "guest's Bader charge, e": 0.18, "guest's Bader volume, Å³": 8.1, "guest's moment, μB": 0.0, "relaxation volume, Å³": 14.9, "atoms around the guest (x y z from it, Å)": "C 1.51 0.85 0.00; C -1.82 0.69 0.00; C -0.31 -1.92 0.00; Mo -0.31 1.64 -1.50; Mo -0.31 1.64 1.50; Mo 1.28 -1.09 -1.50; Mo 1.28 -1.09 1.50; Mo -1.76 -1.02 -1.43; Mo -1.76 -1.02 1.43; C 1.24 0.71 -2.82; C 1.24 0.71 2.82; C -0.25 3.25 0.00; C 2.70 -1.85 0.00; C -1.71 0.72 -2.84; C -1.71 0.72 2.84; C -0.23 -1.85 2.84; C -0.23 -1.85 -2.84; Mo 2.74 1.58 -1.44; Mo 2.74 1.58 1.44"}, "the highest saddle, in r²SCAN": {"on a hop in which": "the guest moves 1.72 Å", "guest's nearest atoms' distances, Å": {"C": [1.95, 2.34], "Mo": [2.17, 2.18, 2.32, 2.44, 2.48]}, "guest's Bader charge, e": 0.2, "guest's Bader volume, Å³": 9.4, "guest's moment, μB": 0.79, "relaxation volume, Å³": 13.3, "atoms around the guest (x y z from it, Å)": "C -1.57 -1.10 -0.37; Mo 1.73 0.69 1.10; Mo -1.74 0.70 1.13; Mo 0.01 -2.06 1.08; C 0.00 -0.22 2.33; Mo 1.50 0.61 -1.82; Mo -1.53 0.63 -1.85; Mo 0.01 -1.93 -1.82; C 1.47 2.28 -0.40; C -1.51 2.28 -0.40; C 2.96 -0.24 -0.40; C -2.98 -0.33 -0.40; C -1.52 -2.72 -0.39; C 1.43 -2.78 -0.39; C -0.01 -0.23 -3.19; Mo -0.02 3.08 1.01"}, "path": {"about": "Energies here are r²SCAN's with the quicker settings, over form A, which is the lowest with the final ones. These hops can be repeated without end, and each round advances the guest by 2.91 Å along [0 1 0] on average.", "forms": {"A": {"energy, eV": 0.0, "form": "The guest lies off the sites, 1.42 Å from the nearest."}, "B": {"energy, eV": 0.7, "form": "The guest lies off the sites, 0.98 Å from the nearest. Empty or shared site: C (1.0 Å from the guest). An atom of C (2.2 Å from the guest) lies off the sites, 1.57 Å from an atom of C."}}, "hops": [{"from": "A", "to": "B", "in which": "an atom of C moves 1.52 Å", "top, eV": 1.01}, {"from": "B", "to": "B", "in which": "the guest moves 1.72 Å", "top, eV": 1.69}, {"from": "B", "to": "A", "in which": "an atom of C moves 1.52 Å", "top, eV": 1.01}]}, "run_times": ["r²SCAN relaxation of the perfect supercell, in our DFT code (128 atoms): 54 s on 16 vCPUs (AMD EPYC).", "r²SCAN single points at the full cutoff, on the fine mesh with a search for lower electronic states, and on the coarse mesh, in our DFT code (128 atoms): 853 s on 16 vCPUs (AMD EPYC).", "single points in PBEsol, RPBE, optB86b-vdW, in our DFT code (128 atoms): 249 s on 8 vCPUs (AMD EPYC).", "relaxations of a reference crystal or molecule in each functional, in our DFT code, 8 runs (1 to 8 atoms): 5 to 45 s each on 8 vCPUs (AMD EPYC).", "a search for forms and paths with the learned potential PET-OMat-S 1.0, which only proposes structures (129 atoms): 1,025 s on 8 vCPUs (Intel Xeon).", "a stretch of the search for the lowest path, which is many r²SCAN relaxations and elastic bands, in our DFT code (129 atoms): 1,286 s on one H100.", "r²SCAN single points at the full cutoff, on the fine mesh with a search for lower electronic states, and on the coarse mesh, in our DFT code, 3 runs (129 atoms): 30 to 34 s each on one H100.", "single points in PBEsol, RPBE, optB86b-vdW, in our DFT code (129 atoms): 54 s on one H100."]}